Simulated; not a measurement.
{"formula": "KFeBr3", "space_group": "Pnma", "property": "relaxed structure and formation energy", "method": {"name": "r²SCAN+U+rVV10 (U = 2.5 eV on Fe)", "program": "dft", "known_error": "On oxides and halides with a U in our tests, it missed measured formation enthalpies by 0.03 eV per atom and volumes by 2% on average. Its competing phases and elements may have used any of our builds. Put on one zero, their energies agreed within 0.13 meV per atom in nine of ten, but about one magnetic run in fifty ended in another state."}, "notes": ["A learned potential took the relaxation's first steps, and DFT finished it. No distortion of lower symmetry was looked for, except any that an order of spins or orbitals brings, so the crystal may be unstable against one.", "The hull is built from a list of measured and predicted phases of these elements, in the same method. Most of those were relaxed by a learned potential and then loosely by DFT, which in a few left the potential's cell as it was.", "The energies of the metals with a U, and of O₂, F₂ and Cl₂, each have a shift that is fitted to measured formation enthalpies.", "A label such as Br1 counts that element's sites, in the structure's order.", "The formation energy is relative to bcc K, Fe's fitted energy and solid Br₂.", "Our list of phases has no other structure of this formula, so none was compared.", "In our tests on five chlorides and bromides, the gap in r²SCAN with a U was up to 1.5 eV too narrow.", "r²SCAN+U+rVV10 can choose the wrong magnetic order, or give one to a crystal that really has none."], "caution": "Some of these results are doubtful; see the notes after them.", "values": {"formation_energy_eV_per_atom": -1.32, "energy_above_hull_meV_per_atom": 0, "band_gap_eV": 3.26, "gap_is_direct": false, "least_direct_gap_eV": 3.31, "density_g_per_cm3": 4.08, "volume_Å3_per_atom": 27.23, "magnetic_order": "antiferromagnetic", "kind_of_order_is_decided_in_this_method": true, "net_moment_μB_per_formula_unit": 0.0, "dimensions_of_bonding": 3, "is_polar": false, "nearest_neighbours_Å": {"Fe–Br": 2.52, "K–Br": 3.32}, "neighbours": {"K": "9 Br (8 at 3.32 to 3.42 and 1 at 3.94 Å)", "Fe": "6 Br at 2.52 to 2.74 Å [FeBr₆ octahedron, angles 83 to 98°]", "Br1": "1 Fe at 2.52 Å and 4 K at 3.33 Å", "Br2": "2 Fe at 2.66 Å (98° apart) and 3 K (2 at 3.32 and 1 at 3.42 Å)", "Br3": "3 Fe (1 at 2.62 and 2 at 2.74 Å) and 2 K at 3.42 and 3.94 Å"}, "shortest_distances_of_other_pairs_Å": {"Fe–Fe": 3.93}, "lowest_mixture_of_other_formulas": [{"formula": "K4FeBr6", "space_group": "R-3c", "share_of_atoms": 0.55, "formation_energy_eV_per_atom": -1.674, "structure_is_by_analogy": true}, {"formula": "FeBr2", "space_group": "P-3m1", "share_of_atoms": 0.45, "formation_energy_eV_per_atom": -0.838, "structure_is_from": "the Materials Project"}], "energy_above_that_mixture_meV_per_atom": -23}, "structure": {"cell": {"a": 9.162, "b": 4.026, "c": 14.761}, "sites": [["K", "4c", 0.0624, 0.25, 0.1727], ["Fe", "4c", 0.3367, 0.25, 0.9472], ["Br", "4c", 0.222, 0.25, 0.792], ["Br", "4c", 0.3277, 0.25, 0.5071], ["Br", "4c", 0.4765, 0.25, 0.102]], "relaxed_in": "r²SCAN+U+rVV10 (U = 2.5 eV on Fe)", "before_relaxation": {"source": "a calculated one from the Materials Project", "space_group": "Pnma", "cell": {"a": 9.526, "b": 4.066, "c": 15.077}, "sites": [["K", "4c", 0.0488, 0.25, 0.1749], ["Fe", "4c", 0.3382, 0.25, 0.9501], ["Br", "4c", 0.2362, 0.25, 0.7964], ["Br", "4c", 0.3193, 0.25, 0.507], ["Br", "4c", 0.4809, 0.25, 0.0973]]}}, "notes_on_the_results": {"notes": ["Through its 6 Br, Fe shares edges with 4 Fe. That count leaves out K.", "The relaxed crystal is itself among the listed phases, one from the Materials Project, and the Materials Project or the COD lists a sample in its space group.", "Occupations of the d shells' natural orbitals, out of 1 for each spin, with U = 2.5 eV on Fe: Fe, majority 1.00 × 5 and minority 0.99, 0.16, 0.08, 0.03 × 2.", "The electrons with a U may settle in several states, and this is the lowest that a search found in this cell.", "The band gap is indirect, from a point near k = (0.5, 0.21, 0.42) to the zone-boundary point k = (0.5, 0.5, 0.5). The least direct gap lies at a point near k = (0.5, 0.21, 0.41). Here k is in the reciprocal axes of the conventional cell."]}, "run_times": {"relaxation_and_ground_state": ["r²SCAN+U+rVV10 single point, 9 runs (20 atoms): from 12 s (20 k-points, light settings) to 49 s (20 k-points, spin-polarised, light settings) on 4 vCPUs (AMD EPYC), summing to 4.1 min.", "r²SCAN+U+rVV10 single point, 11 runs (spin-polarised): from 15 s (20 atoms, 24 k-points, light settings) to 55 s (20 atoms, 72 k-points) on 16 vCPUs (AMD EPYC), summing to 5.0 min.", "r²SCAN+U+rVV10 search for the lowest filling of the orbitals, 2 runs (20 atoms, 6 k-points, spin-polarised, light settings): 38 s to 5.0 min each on 4 vCPUs (AMD EPYC).", "r²SCAN+U+rVV10 relaxation (20 atoms, 20 k-points, spin-polarised, 6 steps): 23 s on 16 vCPUs (AMD EPYC).", "r²SCAN+U+rVV10 single point with band energies, 3 runs (20 atoms, 72 k-points, spin-polarised): from 27 s (bands at 50 k-points) to 31 s (bands at 15 k-points) on 16 vCPUs (AMD EPYC), summing to 89 s.", "Together these used 2.5 vCPU-hours."]}}